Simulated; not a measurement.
{"formula": "Ca5Ga2As6", "space_group": "Pbam", "property": "point defect", "of": {"defect": "interstitial H"}, "method": {"name": "HSE06 supercell at one k-point, with the atoms held where r²SCAN left them after a search in PBEsol, and corrected for its size", "program": "VASP 6.6.1, with our DFT code for the band gap and the permittivities, and pydefect 0.10.1 for the correction", "known_error": "Hydrogen's levels were 0.09 eV from measured ones on average in eight semiconductors."}, "notes": ["Only its likeliest places were calculated, so a lower one may have been missed. Only the nearest neighbours are listed, so longer bonds may be left out."], "caution": "Some of these results are doubtful; see the notes after them.", "values": {"host_band_gap_eV": 0.7, "stable_charges": null, "transition_levels": [{"charges": "+1/-1", "above_valence_band_eV": null, "below_conduction_band_eV": null}]}, "structure": {"cell": {"a": 11.38, "b": 13.171, "c": 4.144}, "sites": [["Ca", "2a", 0, 0, 0], ["Ca", "4g", 0.0888, 0.2518, 0], ["Ca", "4g", 0.175, 0.5145, 0], ["Ga", "4h", 0.1723, 0.7121, 0.5], ["As", "4g", 0.1613, 0.8185, 0], ["As", "4h", 0.019, 0.407, 0.5], ["As", "4h", 0.1561, 0.0976, 0.5]], "relaxed_in": "r²SCAN", "starting_structure": "a measured one from the Crystallography Open Database"}, "ground_state": {"method": "r²SCAN", "program": "our DFT code", "energy_above_hull_meV_per_atom": 0, "magnetic_order": "none"}, "notes_on_the_results": {"notes": ["Charges from +1 to −1 were calculated, in a supercell of 78 atoms whose images lie 11.4 Å apart. There, at one mean-value k-point, away from Γ, VASP relaxed twelve defect structures with PBEsol, and then, with r²SCAN, the best at each charge that the defect held. A relaxation stops, often at its first step in the second functional, once it is predicted to gain under 4 meV more in the first or 8 meV in the second, and that gain is counted. One that runs out of steps may have up to 50 meV left. The size correction (after Kumagai and Oba) uses a static permittivity of 15.6 to 19.2 by axis, from our DFT code's perturbation theory with r²SCAN. That functional gives this crystal a direct gap of only 0.39 eV, so the permittivity is a rough one, from a coarse k-mesh that avoids the points of high symmetry.", "VASP then ran HSE06 on two of the defect's structures and on the perfect cell, with the atoms held. Those are the states that were stable in r²SCAN or might become so, and the hybrid hasn't tested any other charge. The valence-band top is the perfect cell's highest level, moved by r²SCAN's step from its k-point to the true top, and the gap of 0.7 eV is HSE06's by our DFT code.", "As the Fermi level rises through the gap, the defect's charge seems to go from +1 to −1. (+1/−1) isn't settled: at a charge of 0, the search for a trapped hole found only one that is spread over many atoms, whose depth this method can't give. Whatever that state's energy, the charges +1 and −1 cross 0.31 eV above the valence-band top and 0.40 eV below the conduction-band bottom, so the acceptor level is at least that deep. The charge of +1 may not be stable at all, since the state at a charge of 0 may lie lower.", "Counting from the valence-band top, the study from r²SCAN's energies, in the same gap, has (+1/−1) unsettled at 0.23 eV.", "At a charge of +1, it has 1 As at 1.55 Å. At a charge of −1, it has 1 As at 1.64 Å.", "The remaining notes are on the crystal's structure and ground state.", "In r²SCAN, a gap as narrow as this crystal's is often half the real one, or less."]}, "run_times": {"this_property": ["Our DFT code, r²SCAN single point (26 atoms, 20 k-points): 24 s on 4 vCPUs (AMD EPYC).", "Our DFT code, HSE06 single point with band energies (26 atoms, 24 k-points, bands at 2 k-points): 5.7 min on 32 vCPUs (AMD EPYC).", "Our DFT code, r²SCAN single point with band energies (26 atoms, 32 k-points, bands at 4 k-points): 29 s on 4 vCPUs (AMD EPYC).", "Our DFT code, r²SCAN DFPT permittivity and Born charges with their ground state (26 atoms, 12 k-points): 6.8 min on 16 vCPUs (AMD EPYC).", "Our DFT code, r²SCAN DFPT Γ-point phonons with their ground state (26 atoms, 12 k-points): 34 min on 16 vCPUs (AMD EPYC).", "pydefect, finite-size charge corrections, 18 runs: 2 to 3 s each on 4 vCPUs (AMD EPYC), summing to 39 s.", "Its runs, timed or not, include those on the perfect crystal, and the semilocal search for the defect's structures."]}}